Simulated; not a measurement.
{"formula": "C16H9NO6", "space_group": "Pc", "property": "band gap", "method": {"name": "HSE06, without phonons or spin–orbit coupling, but for the values that name the coupling", "program": "dft", "known_error": ""}, "notes": ["Coordinates of k are in the reciprocal axes of the conventional cell."], "structure": {"cell": {"a": 5.588, "b": 7.27, "c": 15.411, "beta": 92.25}, "sites": [["C", "2a", 0, 0.0023, 0], ["C", "2a", 0.013, 0.501, 0.1702], ["C", "2a", 0.0551, 0.0055, 0.5897], ["C", "2a", 0.0904, 0.1157, 0.3529], ["C", "2a", 0.1466, 0.1011, 0.4456], ["C", "2a", 0.2559, 0.0985, 0.622], ["C", "2a", 0.3464, 0.198, 0.479], ["C", "2a", 0.4048, 0.1937, 0.5668], ["C", "2a", 0.5735, 0.3193, 0.152], ["C", "2a", 0.6416, 0.3957, 0.2314], ["C", "2a", 0.6623, 0.2358, 1.0005], ["C", "2a", 0.7338, 0.0689, 0.8701], ["C", "2a", 0.7296, 0.3253, 0.0835], ["C", "2a", 0.7988, 0.1028, 0.9601], ["C", "2a", 0.8616, 0.4831, 0.2389], ["C", "2a", 0.9477, 0.4192, 0.0919], ["H", "2a", 0.0653, 0.4251, 0.0377], ["H", "2a", 0.1822, 0.4291, 0.6799], ["H", "2a", 0.296, 0.0977, 0.6915], ["H", "2a", 0.4528, 0.2764, 0.4347], ["H", "2a", 0.4039, 0.2481, 0.1445], ["H", "2a", 0.4393, 0.2451, 0.906], ["H", "2a", 0.5618, 0.2659, 0.5928], ["H", "2a", 0.5278, 0.3846, 0.2862], ["H", "2a", 0.9419, 0.0609, 0.1356], ["O", "2a", 0.1075, 0.3367, 0.8268], ["O", "2a", 0.2066, 0.1949, 0.3002], ["O", "2a", 0.4615, 0.3007, 0.9659], ["O", "2a", 0.5581, 0.1344, 0.8306], ["O", "2a", 0.8553, 0.4828, 0.3881], ["O", "2a", 0.8782, 0.0375, 0.3216], ["N", "2a", 0.9464, 0.4517, 0.8237]], "relaxed_in": "r²SCAN+rVV10", "starting_structure": "a measured one from the Crystallography Open Database"}, "values": {"band_gap_eV": 2.52, "gap_type": "indirect", "valence_top_at": "zone-boundary point k = (0, 0.5, 0)", "conduction_bottom_at": "zone-boundary point k = (0.5, 0, 0)", "least_direct_gap_eV": 2.71, "least_direct_gap_at": "zone-boundary point k = (0, 0.5, 0)", "band_gap_with_spin_orbit_eV": 2.52}, "ground_state": {"method": "r²SCAN+rVV10", "program": "dft", "energy_above_hull_meV_per_atom": 335, "band_gap_eV": 1.8, "magnetic_order": "none"}, "notes_on_the_results": {"notes": ["Spin–orbit coupling doesn't change the gap in r²SCAN on this structure, and so is taken not to change HSE06's.", "The remaining notes are on the crystal's structure and ground state.", "Its volume ends 6% smaller than in the measured structure from which it began. The calculation leaves out thermal and zero-point expansion."]}, "run_times": {"this_property": ["HSE06 single point with band energies (64 atoms, 18 k-points, bands at 6 k-points): 64 s on 32 vCPUs (Intel Xeon).", "r²SCAN single point, 2 runs (64 atoms): 8 s (18 k-points) and 41 s (64 k-points) on 16 vCPUs.", "r²SCAN single point with band energies, 2 runs (64 atoms, 18 k-points): 17 s (bands at 20 k-points) and 32 s (bands at 42 k-points) on 16 vCPUs.", "r²SCAN+SOC single point with band energies (64 atoms, 18 k-points, with a search for the band edges over many further k-points): 2.4 min on 16 vCPUs (AMD EPYC).", "Together these used 98 vCPU-minutes.", "Of these, the runs added for a study of the band edges with spin–orbit coupling (methods run: r²SCAN, r²SCAN+SOC) used 64 vCPU-minutes.", "A calculation may also rest on runs that weren't added for it."]}}